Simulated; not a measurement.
{"formula": "CeP5", "space_group": "P2_1/m", "property": "a calculation that gave no result", "of": {"calculation": "harmonic phonons", "settings": {"functional": "r2SCAN", "listed": true}}, "method": {"name": "harmonic phonons, for the crystal as relaxed in r²SCAN", "program": "dft"}, "notes": ["The remaining notes are on the crystal's structure and ground state.", "The measured crystal that matches it was made under high pressure, and may be only metastable at normal pressure.", "r²SCAN leaves the 4f electron of trivalent Ce at the Fermi level, which can make an insulator a metal. A partly filled 4f shell has several states in r²SCAN, and a calculation can end in one that is up to 0.1 eV per atom above the lowest.", "In our tests on intermetallic compounds and pnictides of trivalent Ce, HSE06 closed so narrow a gap in about half, and widened it in most others. So the gap in r²SCAN can be too wide as well as too narrow, and the crystal may be a metal.", "r²SCAN can choose the wrong magnetic order, or give one to a crystal that really has none."], "caution": "The crystal's structure or ground state is in some doubt; see the notes after the results.", "structure": {"cell": {"a": 4.924, "b": 9.637, "c": 5.545, "beta": 105.11}, "sites": [["Ce", "2e", 0.0347, 0.25, 0.3712], ["P", "2e", 0.2895, 0.25, 0.9264], ["P", "4f", 0.2937, 0.5402, 0.3914], ["P", "4f", 0.3803, 0.5905, 0.0377]], "relaxed_in": "r²SCAN", "starting_structure": "a measured one from the Crystallography Open Database"}, "ground_state": {"method": "r²SCAN", "program": "dft", "energy_above_hull_meV_per_atom": 0, "magnetic_order": "antiferromagnetic", "kind_of_order_is_decided_in_this_method": false}, "notes_on_the_results": {"notes": ["It was stopped before it finished.", "The remaining notes are on the crystal's structure and ground state.", "The magnetic order is undecided, since the lowest states are too close to rank with confidence."]}, "run_times": {"this_calculation": ["r²SCAN single point, 90 runs (spin-polarised): from 3.6 min to 59 min (both of those: 24 atoms, 128 k-points) on 16 vCPUs, summing to 28 h.", "r²SCAN single point, 40 runs (48 atoms, 64 k-points, spin-polarised): 8.0 to 76 min each on 32 vCPUs, summing to 17 h.", "r²SCAN single point, with its SCF unconverged, 89 runs (spin-polarised): from 13 min (24 atoms, 128 k-points) to 1.9 h (48 atoms, 64 k-points) on 16 vCPUs, summing to 66 h.", "r²SCAN single point, stopped by an error (48 atoms, 64 k-points, spin-polarised): 25 min on 16 vCPUs (AMD EPYC).", "Together these used 2065 vCPU-hours."]}}